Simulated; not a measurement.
{"series": "Wet etching by water, with 3 further water molecules: Si(GeH₃)–H, with H or F on the centre", "what_changes": "the number of F groups on the centre", "about": "These values are gathered from the members' own records, and the series may have further members that aren't given here. A pair of members is compared in the methods that have both. The methods disagree on it if two put it in opposite orders, each by more than any stated margin, and it's otherwise too close to tell if one is within that margin. Signs are counted likewise. A percentage is null where the mean size is within the margin. Agreement between methods doesn't show that they're right.", "quantities": [{"quantity": "the free-energy barrier at 25 °C, in kJ/mol, as the largest rise from the separate reactants, their complex or an intermediate", "methods_and_checks": ["Each cluster is a free molecule, whose name gives the bond that breaks after a dash, or as atoms 1 and 2 of its SMILES, and one step's rate isn't a film's etch rate. The functionals' values are def2-TZVPD single points by PySCF 2.15.1, in SMD water unless another continuum is named, on B3LYP-D4's structures, which a learned potential proposed, and with B3LYP-D4's vibrations. Any CCSD(T) is Psi4 1.11's DLPNO, with MP2's correction to the basis limit and ωB97M-V's solvation. The separate reactants are the cluster alone, and the etchant with its waters, each at 1 mol/L but for water, which is pure. Every method's barrier is along the path whose top is the lowest found by ωB97M-V, though it may start from a minimum beside that path, and every method's highest free energy is on that same path, which needn't be the lowest by the other methods. These calculations missed their check against measurements. ωB97M-V's barriers are 13 kJ/mol (17%) off on average for molecules in water, and order 49 of 53 clearly different pairs rightly, but its differences are about as far off as the measured ones are large. Against films' etch rates it's 27 kJ/mol (30%) off for Si, Ge and their compounds, and 44 (54%) too low for metals' oxides. It orders only 24 of 35 clear pairs of films rightly, and wrongly makes nitride faster than silica in dilute HF, and Ge slower than Si in H₂O₂."], "members": [{"member": "SiH₂(GeH₃)–H", "note": "Direct.", "ωB97M-V": 130.4, "PBE0-D3(BJ)": 120.0, "r²SCAN-D4": 112.2, "LC-ωPBE-D3(BJ)": 128.1, "CCSD(T)": 145.2, "ωB97M-V in C-PCM": 138.1}, {"member": "SiH(GeH₃)F–H", "note": "Associative.", "ωB97M-V": 76.1, "PBE0-D3(BJ)": 64.2, "r²SCAN-D4": 53.0, "LC-ωPBE-D3(BJ)": 74.3, "CCSD(T)": 86.8, "ωB97M-V in C-PCM": 81.7}, {"member": "Si(GeH₃)F₂–H", "note": "Associative.", "ωB97M-V": 66.6, "PBE0-D3(BJ)": 56.5, "r²SCAN-D4": 41.2, "LC-ωPBE-D3(BJ)": 66.9, "CCSD(T)": 76.7, "ωB97M-V in C-PCM": 73.0}], "agreement": {"margin": 4.0, "all methods": {"on_each_member's_sign": {"agree": 3, "disagree": 0}, "on_each_pair's_order": {"agree": 3, "disagree": 0}}, "PBE0-D3(BJ) against ωB97M-V": {"on_each_member's_sign": {"agree": 3, "disagree": 0}, "on_each_pair's_order": {"agree": 3, "disagree": 0}, "mean_difference": -10.8, "mean_absolute_difference_as_percent_of_the_mean_size": 11.9, "mean_absolute_difference_in_changes_between_members_as_percent_of_their_mean_size": 2.8}, "r²SCAN-D4 against ωB97M-V": {"on_each_member's_sign": {"agree": 3, "disagree": 0}, "on_each_pair's_order": {"agree": 3, "disagree": 0}, "mean_difference": -22.2, "mean_absolute_difference_as_percent_of_the_mean_size": 24.4, "mean_absolute_difference_in_changes_between_members_as_percent_of_their_mean_size": 11.3}, "LC-ωPBE-D3(BJ) against ωB97M-V": {"on_each_member's_sign": {"agree": 3, "disagree": 0}, "on_each_pair's_order": {"agree": 3, "disagree": 0}, "mean_difference": -1.27, "mean_absolute_difference_as_percent_of_the_mean_size": 1.6, "mean_absolute_difference_in_changes_between_members_as_percent_of_their_mean_size": 4.1}, "CCSD(T) against ωB97M-V": {"on_each_member's_sign": {"agree": 3, "disagree": 0}, "on_each_pair's_order": {"agree": 3, "disagree": 0}, "mean_difference": 11.9, "mean_absolute_difference_as_percent_of_the_mean_size": 13.0, "mean_absolute_difference_in_changes_between_members_as_percent_of_their_mean_size": 7.4}, "ωB97M-V in C-PCM against ωB97M-V": {"on_each_member's_sign": {"agree": 3, "disagree": 0}, "on_each_pair's_order": {"agree": 3, "disagree": 0}, "mean_difference": 6.57, "mean_absolute_difference_as_percent_of_the_mean_size": 7.2, "mean_absolute_difference_in_changes_between_members_as_percent_of_their_mean_size": 3.3}}}, {"quantity": "the path's highest free energy above the separate reactants at 25 °C, in kJ/mol", "methods_and_checks": ["Each cluster is a free molecule, whose name gives the bond that breaks after a dash, or as atoms 1 and 2 of its SMILES, and one step's rate isn't a film's etch rate. The functionals' values are def2-TZVPD single points by PySCF 2.15.1, in SMD water unless another continuum is named, on B3LYP-D4's structures, which a learned potential proposed, and with B3LYP-D4's vibrations. Any CCSD(T) is Psi4 1.11's DLPNO, with MP2's correction to the basis limit and ωB97M-V's solvation. The separate reactants are the cluster alone, and the etchant with its waters, each at 1 mol/L but for water, which is pure. Every method's barrier is along the path whose top is the lowest found by ωB97M-V, though it may start from a minimum beside that path, and every method's highest free energy is on that same path, which needn't be the lowest by the other methods. These calculations missed their check against measurements. ωB97M-V's barriers are 13 kJ/mol (17%) off on average for molecules in water, and order 49 of 53 clearly different pairs rightly, but its differences are about as far off as the measured ones are large. Against films' etch rates it's 27 kJ/mol (30%) off for Si, Ge and their compounds, and 44 (54%) too low for metals' oxides. It orders only 24 of 35 clear pairs of films rightly, and wrongly makes nitride faster than silica in dilute HF, and Ge slower than Si in H₂O₂."], "members": [{"member": "SiH₂(GeH₃)–H", "ωB97M-V": 130.4, "PBE0-D3(BJ)": 120.0, "r²SCAN-D4": 112.2, "LC-ωPBE-D3(BJ)": 128.1, "CCSD(T)": 145.2, "ωB97M-V in C-PCM": 138.1}, {"member": "SiH(GeH₃)F–H", "ωB97M-V": 76.1, "PBE0-D3(BJ)": 64.2, "r²SCAN-D4": 53.0, "LC-ωPBE-D3(BJ)": 74.3, "CCSD(T)": 86.8, "ωB97M-V in C-PCM": 81.7}, {"member": "Si(GeH₃)F₂–H", "ωB97M-V": 66.6, "PBE0-D3(BJ)": 56.5, "r²SCAN-D4": 41.2, "LC-ωPBE-D3(BJ)": 66.9, "CCSD(T)": 76.7, "ωB97M-V in C-PCM": 73.0}], "agreement": {"margin": 4.0, "all methods": {"on_each_member's_sign": {"agree": 3, "disagree": 0}, "on_each_pair's_order": {"agree": 3, "disagree": 0}}, "PBE0-D3(BJ) against ωB97M-V": {"on_each_member's_sign": {"agree": 3, "disagree": 0}, "on_each_pair's_order": {"agree": 3, "disagree": 0}, "mean_difference": -10.8, "mean_absolute_difference_as_percent_of_the_mean_size": 11.9, "mean_absolute_difference_in_changes_between_members_as_percent_of_their_mean_size": 2.8}, "r²SCAN-D4 against ωB97M-V": {"on_each_member's_sign": {"agree": 3, "disagree": 0}, "on_each_pair's_order": {"agree": 3, "disagree": 0}, "mean_difference": -22.2, "mean_absolute_difference_as_percent_of_the_mean_size": 24.4, "mean_absolute_difference_in_changes_between_members_as_percent_of_their_mean_size": 11.3}, "LC-ωPBE-D3(BJ) against ωB97M-V": {"on_each_member's_sign": {"agree": 3, "disagree": 0}, "on_each_pair's_order": {"agree": 3, "disagree": 0}, "mean_difference": -1.27, "mean_absolute_difference_as_percent_of_the_mean_size": 1.6, "mean_absolute_difference_in_changes_between_members_as_percent_of_their_mean_size": 4.1}, "CCSD(T) against ωB97M-V": {"on_each_member's_sign": {"agree": 3, "disagree": 0}, "on_each_pair's_order": {"agree": 3, "disagree": 0}, "mean_difference": 11.9, "mean_absolute_difference_as_percent_of_the_mean_size": 13.0, "mean_absolute_difference_in_changes_between_members_as_percent_of_their_mean_size": 7.4}, "ωB97M-V in C-PCM against ωB97M-V": {"on_each_member's_sign": {"agree": 3, "disagree": 0}, "on_each_pair's_order": {"agree": 3, "disagree": 0}, "mean_difference": 6.57, "mean_absolute_difference_as_percent_of_the_mean_size": 7.2, "mean_absolute_difference_in_changes_between_members_as_percent_of_their_mean_size": 3.3}}}, {"quantity": "the free energy of the whole reaction with the neutral reagent, between separate molecules with no explicit water at 25 °C, in kJ/mol", "methods_and_checks": ["Each cluster is a free molecule, whose name gives the bond that breaks after a dash, or as atoms 1 and 2 of its SMILES, and one step's rate isn't a film's etch rate. The functionals' values are def2-TZVPD single points by PySCF 2.15.1, in SMD water unless another continuum is named, on B3LYP-D4's structures, which a learned potential proposed, and with B3LYP-D4's vibrations. Any CCSD(T) is Psi4 1.11's DLPNO, with MP2's correction to the basis limit and ωB97M-V's solvation. The separate reactants are the cluster alone, and the etchant with its waters, each at 1 mol/L but for water, which is pure.", "Against eight measured equilibria, ωB97M-V's net reactions are 28 kJ/mol (109%) too favourable for the four in which HF replaces a borate's OH, and 6 (47%) off on average for the rest."], "members": [{"member": "SiH₂(GeH₃)–H", "ωB97M-V": -49.7, "PBE0-D3(BJ)": -42.6, "r²SCAN-D4": -54.0, "LC-ωPBE-D3(BJ)": -45.7, "CCSD(T)": -48.7, "ωB97M-V in C-PCM": -57.1}, {"member": "SiH(GeH₃)F–H", "ωB97M-V": -82.2, "PBE0-D3(BJ)": -74.9, "r²SCAN-D4": -87.5, "LC-ωPBE-D3(BJ)": -78.0, "CCSD(T)": -80.8, "ωB97M-V in C-PCM": -89.7}, {"member": "Si(GeH₃)F₂–H", "ωB97M-V": -95.1, "PBE0-D3(BJ)": -87.2, "r²SCAN-D4": -100.0, "LC-ωPBE-D3(BJ)": -90.8, "CCSD(T)": -93.3, "ωB97M-V in C-PCM": -102.7}], "agreement": {"margin": 4.0, "all methods": {"on_each_member's_sign": {"agree": 3, "disagree": 0}, "on_each_pair's_order": {"agree": 3, "disagree": 0}}, "PBE0-D3(BJ) against ωB97M-V": {"on_each_member's_sign": {"agree": 3, "disagree": 0}, "on_each_pair's_order": {"agree": 3, "disagree": 0}, "mean_difference": 7.43, "mean_absolute_difference_as_percent_of_the_mean_size": 9.8, "mean_absolute_difference_in_changes_between_members_as_percent_of_their_mean_size": 1.8}, "r²SCAN-D4 against ωB97M-V": {"on_each_member's_sign": {"agree": 3, "disagree": 0}, "on_each_pair's_order": {"agree": 3, "disagree": 0}, "mean_difference": -4.83, "mean_absolute_difference_as_percent_of_the_mean_size": 6.4, "mean_absolute_difference_in_changes_between_members_as_percent_of_their_mean_size": 2.2}, "LC-ωPBE-D3(BJ) against ωB97M-V": {"on_each_member's_sign": {"agree": 3, "disagree": 0}, "on_each_pair's_order": {"agree": 3, "disagree": 0}, "mean_difference": 4.17, "mean_absolute_difference_as_percent_of_the_mean_size": 5.5, "mean_absolute_difference_in_changes_between_members_as_percent_of_their_mean_size": 0.7}, "CCSD(T) against ωB97M-V": {"on_each_member's_sign": {"agree": 3, "disagree": 0}, "on_each_pair's_order": {"agree": 3, "disagree": 0}, "mean_difference": 1.4, "mean_absolute_difference_as_percent_of_the_mean_size": 1.9, "mean_absolute_difference_in_changes_between_members_as_percent_of_their_mean_size": 1.8}, "ωB97M-V in C-PCM against ωB97M-V": {"on_each_member's_sign": {"agree": 3, "disagree": 0}, "on_each_pair's_order": {"agree": 3, "disagree": 0}, "mean_difference": -7.5, "mean_absolute_difference_as_percent_of_the_mean_size": 9.9, "mean_absolute_difference_in_changes_between_members_as_percent_of_their_mean_size": 0.4}}}]}